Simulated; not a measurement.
{"formula": "Mg12RhCu6", "space_group": "Im-3", "property": "plasma frequency and Fermi velocity", "method": {"name": "r²SCAN", "program": "The DFT code and BoltzTraP2 26.3.1", "known_error": "In our tests on 28 metals, its plasma frequencies missed the measured ones by 13% in the median and were mostly too high, most of all in the magnets Fe and FeSn, at 1.7 and 2.6 times the measured."}, "notes": ["BoltzTraP2 interpolated the bands from 1956 irreducible k-points. The sums over the Fermi surface are at 300 K, without spin–orbit coupling. The plasma frequency is Drude's, unscreened. All electrons are taken to have one mean free path λ, which isn't calculated. Correlations that make electrons heavier are left out."], "values": {"plasma_frequency_eV": 5.23, "rms_fermi_velocity_1e5_m_per_s": 8.44, "resistivity_times_mean_free_path_1e-16_ohm_m2": 15.8}, "structure": {"cell": {"a": 8.706}, "sites": [["Mg", "24g", 0, 0.1773, 0.2769], ["Rh", "2a", 0, 0, 0], ["Cu", "12e", 0.1374, 0, 0.5]], "relaxed_in": "r²SCAN", "starting_structure": "a calculated one from the Alexandria database"}, "ground_state": {"method": "r²SCAN", "program": "dft", "energy_above_hull_meV_per_atom": 80, "magnetic_order": "none"}, "notes_on_the_results": {"notes": ["On their own k-mesh, these sums have 0.26 states per eV and atom at the Fermi level."]}, "run_times": {"this_property": ["r²SCAN single point with band energies, 13 runs (19 atoms, 6×6×6 k-mesh): from 7 s (bands at 18 k-points) to 78 s (bands at 652 k-points) on 16 vCPUs, summing to 8.1 min.", "BoltzTraP2, band interpolation and Boltzmann transport, 6 runs (19 atoms, 6 bands): from 7 s (18 irreducible k-points) to 56 s (1,956 irreducible k-points) on 4 vCPUs (AMD EPYC), summing to 1.8 min.", "Together these used 2.3 vCPU-hours."]}}